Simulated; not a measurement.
{"series": "on hydroxylated α-Al₂O₃(0001), with 15.3 bridging OH per nm²: first SiL₄ binds at O–H and loses L as HL; then the grafted group loses L as HL to another O–H; and in this step the grafted group loses L as HL to another O–H", "what_changes": "the ligand L", "about": "These values are gathered from the members' own records, and the series may have further members that aren't given here. A pair of members is compared in the methods that have both. The methods disagree on it if two put it in opposite orders, each by more than any stated margin, and it's otherwise too close to tell if one is within that margin. Signs are counted likewise. A percentage is null where the mean size is within the margin. Agreement between methods doesn't show that they're right.", "quantities": [{"quantity": "the barrier from the lowest earlier minimum on the surface to the saddle, in eV", "methods_and_checks": ["Plane-wave PAW DFT on slabs in VASP 6.6.1, with no zero-point terms. A learned potential proposed the structures, r²SCAN+rVV10 converged them, and any other method is a single point on those. This sort of step missed our check against measurements. Against 4 measured apparent activation energies, of silanes with silica's OH and of water with Al–CH₃, with zero-point terms added, r²SCAN+rVV10 was off by 0.27 eV on average (31% of their mean size), and too low in 2. On the same structures the error was 0.26 eV (30%) in HSE06-D3(BJ), 0.28 eV (33%) in rev-vdW-DF2, 0.48 eV (56%) in RPBE. Of 5 differences over 0.3 eV between those cases, r²SCAN+rVV10 had the right sign in 3, and was off by 0.45 eV (55%) on average. One reference was measured in supercritical CO₂, and one is our slope through two measured rates. No barrier of a metal precursor, or on a nitride, was checked. As a rough test of energies, one molecule's ligand exchanges in r²SCAN+rVV10 released this share of a whole cycle's measured heat, which includes the film's condensation: 72% for Al₂O₃. These checks, and any counts of repeated searches, are from calculations in our DFT code, another code. On our DFT code's structures for 81 cases, VASP's barriers and energies differed from that code's by a mean 0.016 eV in r²SCAN+rVV10 (1.4% of their mean size), by 0.009 eV or less in HSE06-D3(BJ) and RPBE (under 1%), and by 0.031 eV in rev-vdW-DF2 (3%). In the 38 quickest of 64 cases that were repeated whole, r²SCAN+rVV10's values differed by a median 0.013 eV (1%). But three of those searches ended with another path or site, and had values up to fourfold, or 1.5 eV, apart. RPBE has no dispersion term, so can put a state that dispersion binds, as it does a large adsorbed molecule, far too high. The methods' agreement is therefore also counted without it."], "members": [{"member": "Cl", "note": "Its own record lists a doubt. A form of the product in the next hollow, for which the graft has to give up one of its two anchors, lies 1.00 eV lower in r²SCAN+rVV10, and isn't counted.", "r²SCAN+rVV10": 0.42, "HSE06-D3(BJ)": 0.39, "rev-vdW-DF2": 0.38, "RPBE": 0.31}, {"member": "OEt", "r²SCAN+rVV10": 1.22, "HSE06-D3(BJ)": 1.22, "rev-vdW-DF2": 1.11, "RPBE": 1.15}], "agreement": {"margin": 0.03, "all methods but RPBE": {"on_each_member's_sign": {"agree": 2, "disagree": 0}, "on_each_pair's_order": {"agree": 1, "disagree": 0}}, "all methods": {"on_each_member's_sign": {"agree": 2, "disagree": 0}, "on_each_pair's_order": {"agree": 1, "disagree": 0}}, "HSE06-D3(BJ) against r²SCAN+rVV10": {"on_each_member's_sign": {"agree": 2, "disagree": 0}, "on_each_pair's_order": {"agree": 1, "disagree": 0}, "mean_difference": -0.015, "mean_absolute_difference_as_percent_of_the_mean_size": 1.8, "mean_absolute_difference_in_changes_between_members_as_percent_of_their_mean_size": 3.7}, "rev-vdW-DF2 against r²SCAN+rVV10": {"on_each_member's_sign": {"agree": 2, "disagree": 0}, "on_each_pair's_order": {"agree": 1, "disagree": 0}, "mean_difference": -0.075, "mean_absolute_difference_as_percent_of_the_mean_size": 9.1, "mean_absolute_difference_in_changes_between_members_as_percent_of_their_mean_size": 8.7}, "RPBE against r²SCAN+rVV10": {"on_each_member's_sign": {"agree": 2, "disagree": 0}, "on_each_pair's_order": {"agree": 1, "disagree": 0}, "mean_difference": -0.09, "mean_absolute_difference_as_percent_of_the_mean_size": 11.0, "mean_absolute_difference_in_changes_between_members_as_percent_of_their_mean_size": 5.0}}}, {"quantity": "the largest rise on the whole way from the reactants to the products, any desorption included, in eV", "methods_and_checks": ["Plane-wave PAW DFT on slabs in VASP 6.6.1, with no zero-point terms. A learned potential proposed the structures, r²SCAN+rVV10 converged them, and any other method is a single point on those. This sort of step missed our check against measurements. Against 4 measured apparent activation energies, of silanes with silica's OH and of water with Al–CH₃, with zero-point terms added, r²SCAN+rVV10 was off by 0.27 eV on average (31% of their mean size), and too low in 2. On the same structures the error was 0.26 eV (30%) in HSE06-D3(BJ), 0.28 eV (33%) in rev-vdW-DF2, 0.48 eV (56%) in RPBE. Of 5 differences over 0.3 eV between those cases, r²SCAN+rVV10 had the right sign in 3, and was off by 0.45 eV (55%) on average. One reference was measured in supercritical CO₂, and one is our slope through two measured rates. No barrier of a metal precursor, or on a nitride, was checked. As a rough test of energies, one molecule's ligand exchanges in r²SCAN+rVV10 released this share of a whole cycle's measured heat, which includes the film's condensation: 72% for Al₂O₃. These checks, and any counts of repeated searches, are from calculations in our DFT code, another code. On our DFT code's structures for 81 cases, VASP's barriers and energies differed from that code's by a mean 0.016 eV in r²SCAN+rVV10 (1.4% of their mean size), by 0.009 eV or less in HSE06-D3(BJ) and RPBE (under 1%), and by 0.031 eV in rev-vdW-DF2 (3%). In the 38 quickest of 64 cases that were repeated whole, r²SCAN+rVV10's values differed by a median 0.013 eV (1%). But three of those searches ended with another path or site, and had values up to fourfold, or 1.5 eV, apart. RPBE has no dispersion term, so can put a state that dispersion binds, as it does a large adsorbed molecule, far too high. The methods' agreement is therefore also counted without it."], "members": [{"member": "Cl", "note": "Its own record lists a doubt. A form of the product in the next hollow, for which the graft has to give up one of its two anchors, lies 1.00 eV lower in r²SCAN+rVV10, and isn't counted.", "r²SCAN+rVV10": 0.67, "HSE06-D3(BJ)": 0.65, "rev-vdW-DF2": 0.58, "RPBE": 0.31}, {"member": "OEt", "r²SCAN+rVV10": 1.22, "HSE06-D3(BJ)": 1.22, "rev-vdW-DF2": 1.11, "RPBE": 1.15}], "agreement": {"margin": 0.03, "all methods but RPBE": {"on_each_member's_sign": {"agree": 2, "disagree": 0}, "on_each_pair's_order": {"agree": 1, "disagree": 0}}, "all methods": {"on_each_member's_sign": {"agree": 2, "disagree": 0}, "on_each_pair's_order": {"agree": 1, "disagree": 0}}, "HSE06-D3(BJ) against r²SCAN+rVV10": {"on_each_member's_sign": {"agree": 2, "disagree": 0}, "on_each_pair's_order": {"agree": 1, "disagree": 0}, "mean_difference": -0.01, "mean_absolute_difference_as_percent_of_the_mean_size": 1.1, "mean_absolute_difference_in_changes_between_members_as_percent_of_their_mean_size": 3.6}, "rev-vdW-DF2 against r²SCAN+rVV10": {"on_each_member's_sign": {"agree": 2, "disagree": 0}, "on_each_pair's_order": {"agree": 1, "disagree": 0}, "mean_difference": -0.1, "mean_absolute_difference_as_percent_of_the_mean_size": 10.6, "mean_absolute_difference_in_changes_between_members_as_percent_of_their_mean_size": 3.6}, "RPBE against r²SCAN+rVV10": {"on_each_member's_sign": {"agree": 2, "disagree": 0}, "on_each_pair's_order": {"agree": 1, "disagree": 0}, "mean_difference": -0.215, "mean_absolute_difference_as_percent_of_the_mean_size": 22.8, "mean_absolute_difference_in_changes_between_members_as_percent_of_their_mean_size": 52.7}}}, {"quantity": "the reaction energy, in eV", "methods_and_checks": ["Plane-wave PAW DFT on slabs in VASP 6.6.1, with no zero-point terms. A learned potential proposed the structures, r²SCAN+rVV10 converged them, and any other method is a single point on those. This sort of step missed our check against measurements. Against 4 measured apparent activation energies, of silanes with silica's OH and of water with Al–CH₃, with zero-point terms added, r²SCAN+rVV10 was off by 0.27 eV on average (31% of their mean size), and too low in 2. On the same structures the error was 0.26 eV (30%) in HSE06-D3(BJ), 0.28 eV (33%) in rev-vdW-DF2, 0.48 eV (56%) in RPBE. Of 5 differences over 0.3 eV between those cases, r²SCAN+rVV10 had the right sign in 3, and was off by 0.45 eV (55%) on average. One reference was measured in supercritical CO₂, and one is our slope through two measured rates. No barrier of a metal precursor, or on a nitride, was checked. As a rough test of energies, one molecule's ligand exchanges in r²SCAN+rVV10 released this share of a whole cycle's measured heat, which includes the film's condensation: 72% for Al₂O₃. These checks, and any counts of repeated searches, are from calculations in our DFT code, another code. On our DFT code's structures for 81 cases, VASP's barriers and energies differed from that code's by a mean 0.016 eV in r²SCAN+rVV10 (1.4% of their mean size), by 0.009 eV or less in HSE06-D3(BJ) and RPBE (under 1%), and by 0.031 eV in rev-vdW-DF2 (3%). In the 38 quickest of 64 cases that were repeated whole, r²SCAN+rVV10's values differed by a median 0.013 eV (1%). But three of those searches ended with another path or site, and had values up to fourfold, or 1.5 eV, apart. RPBE has no dispersion term, so can put a state that dispersion binds, as it does a large adsorbed molecule, far too high. The methods' agreement is therefore also counted without it."], "members": [{"member": "Cl", "note": "Its own record lists a doubt. A form of the product in the next hollow, for which the graft has to give up one of its two anchors, lies 1.00 eV lower in r²SCAN+rVV10, and isn't counted.", "r²SCAN+rVV10": 0.67, "HSE06-D3(BJ)": 0.65, "rev-vdW-DF2": 0.58, "RPBE": -0.01}, {"member": "OEt", "r²SCAN+rVV10": 1.0, "HSE06-D3(BJ)": 0.9, "rev-vdW-DF2": 0.9, "RPBE": 0.05}], "agreement": {"margin": 0.03, "all methods but RPBE": {"on_each_member's_sign": {"agree": 2, "disagree": 0}, "on_each_pair's_order": {"agree": 1, "disagree": 0}}, "all methods": {"on_each_member's_sign": {"agree": 1, "disagree": 0, "too_close_to_tell": 1}, "on_each_pair's_order": {"agree": 1, "disagree": 0}}, "HSE06-D3(BJ) against r²SCAN+rVV10": {"on_each_member's_sign": {"agree": 2, "disagree": 0}, "on_each_pair's_order": {"agree": 1, "disagree": 0}, "mean_difference": -0.06, "mean_absolute_difference_as_percent_of_the_mean_size": 7.2, "mean_absolute_difference_in_changes_between_members_as_percent_of_their_mean_size": 24.2}, "rev-vdW-DF2 against r²SCAN+rVV10": {"on_each_member's_sign": {"agree": 2, "disagree": 0}, "on_each_pair's_order": {"agree": 1, "disagree": 0}, "mean_difference": -0.095, "mean_absolute_difference_as_percent_of_the_mean_size": 11.4, "mean_absolute_difference_in_changes_between_members_as_percent_of_their_mean_size": 3.0}, "RPBE against r²SCAN+rVV10": {"on_each_member's_sign": {"agree": 1, "disagree": 0, "too_close_to_tell": 1}, "on_each_pair's_order": {"agree": 1, "disagree": 0}, "mean_difference": -0.815, "mean_absolute_difference_as_percent_of_the_mean_size": 97.6, "mean_absolute_difference_in_changes_between_members_as_percent_of_their_mean_size": 81.8}}}]}